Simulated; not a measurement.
{"film": "amorphous In–Ga–Zn oxide (In:Ga:Zn = 2:3:1)", "defect": "one added H", "method": "Plane-wave PAW DFT in VASP 6.6.1, with the potentials In_d, Ga_d_GW, Zn, O and H, at 450 eV, in a periodic amorphous cell of about 72 metal atoms, made self-consistent at the one k-point (¼, ¼, ¼). Each run begins with a rough one in PBEsol, which in a charged cell gives a BRMIX warning, as it starts from neutral atoms. Every run is a single point at a structure that r²SCAN relaxed in our DFT code, in a cell that a learned potential had quenched. A defect's structure is a minimum from a search about one site. It needn't be the lowest there, nor its charge the stable one. The cell has one defect for about 100 O, and a uniform background cancels any charge. Its O are matched to the perfect film's by the least movement, which also names any vacant site, and a distance from the defect is from the nearest of that site and its H. r²SCAN and LAK are meta-GGAs, and HSE06 is a screened hybrid. A quadrupole coupling, as NMR sees it, is C_Q = eQV_zz/h, where V_zz is the largest principal value in size of the electric field gradient at the nucleus, with the atoms at rest and no spin. η is that tensor's asymmetry, from 0 to 1, and near 1 the sign of C_Q means little. Q is 2.85783 for ²H, −25.58 for ¹⁷O, 772 for ¹¹⁵In, 107 for ⁷¹Ga and 122 for ⁶⁷Zn, in mb (Pyykkö, Mol. Phys. 116, 1328, 2018), the last good to 8%. The cores are frozen, so their polarisation is left out. The atoms described are any H, any hydroxyl's O, the nearest metal to any H on metal and, where electrons are trapped, the nearby metal or pair of metals whose spheres gain most s electrons in r²SCAN. Beside an H, those must also match the metals that hold the electrons in our DFT code. If that leaves no O or no metal, the most changed one is added, which is that within 4 Å whose 1s level the defect moves most, up or down. In, Ga and Zn count as bonded to O within 2.65, 2.35 and 2.5 Å, and to H within 2.45, 2.2 and 2.25, and H to O within 1.3.", "film's_making": "The film is modelled by 8 cubic, periodic and stoichiometric cells of 174 atoms, with no surface and no hydrogen of their own. A learned potential cooled each from a melt, at 10 K/ps from 1,900 to 700 K, at no pressure. r²SCAN relaxed the cells to zero pressure, though a cube keeps a shear stress of about 1 GPa, and aged them: it put a vacancy (neutral, and +2) or a proton at each O, or a hydride beside each metal atom, relaxed, undid that and relaxed again, and kept any form that was over 0.04 eV lower with no O–O or metal–metal bond. A wider search can still find lower ones. A sputtered or ALD film isn't made so, and its structure may differ.", "known_errors": "Against PySCF's r²SCAN with all electrons in 11 small molecules, the gradients at In, Ga and Zn were on average 10 to 12% too small with the usual potentials, and 2 to 4% with semicore ones, which free the next s and p shells. With either they were about 4% too small at O, and 3% too large at H. In four cells of amorphous InGaZnO₄, semicore potentials raised In's by 10%, Ga's by 9% and Zn's by 4%. No value here is corrected for that. In five defects' cells with the usual potentials, a cutoff of 600 eV or four k-points moved an element's in r²SCAN by under 1% on average. No larger cell was tried, and no second code has repeated a film.", "lab_check": "Against seven measured couplings of Zn, Ga and O in crystalline oxides and hydroxides, r²SCAN's median miss was 20%, which misses our bar of 15%, LAK's 20% and HSE06's 18%. r²SCAN's were 20 to 26% too small at three Ga, 43% at the one Zn, and up to 17% too large at three O. With semicore potentials, which we tried afterwards, its median miss was 18%. We found none at In or H, or in a film.", "series": "Quadrupole couplings: added H atoms in amorphous In–Ga–Zn oxide (In:Ga:Zn = 2:3:1)", "cell": {"name": "cell 5, site 122", "atoms_with_no_defect": "In24 Ga36 Zn12 O102", "side_Å": 12.95, "film's_density_g/cm³": 5.81}, "charge": "−1", "hydrogen_is": "H on metal", "atoms_within_4_Å_of_the_defect_or_described_below,_by_their_numbers_in_this_cell,_xyz_in_Å": "H 174: 0.00 0.00 0.00; Ga 57: 0.44 -0.58 1.38; O 135: 1.60 -0.03 -1.58; Ga 56: -1.94 -1.15 0.05; O 122: 0.28 2.34 0.02; O 84: -0.81 -1.91 1.30; Ga 25: 0.09 -0.60 -2.43; O 128: -1.49 -1.23 -1.73; O 123: -2.44 0.42 0.93; Ga 28: 1.74 1.83 -1.02; O 76: 0.11 0.80 2.62; O 154: 2.07 -1.33 1.63; Ga 33: 0.93 2.23 1.79; In 4: -2.04 2.26 -0.16; O 88: -2.63 1.27 -1.92; Zn 61: -1.79 0.88 2.88; O 114: 2.69 1.73 1.61; O 156: -0.29 0.72 -3.69; Ga 51: 3.48 -0.35 -1.72; O 107: 0.66 -2.27 -3.11; O 86: 3.56 1.37 -0.95; Zn 66: 2.64 -2.92 0.66", "about_this_form": ["This form came from a search for H on metal, which usually isn't the lowest at this charge: in r²SCAN a hydroxyl beside a metal–metal bond is often lower."], "nuclei": [{"nucleus": "²H of atom 174", "is": "an H on metal", "neighbours_(and_how_many_O_each_metal_has)": "Ga at 1.56 Å (3 O); nearest O at 2.25 and 2.35 Å", "C_Q_MHz": {"r²SCAN": 0.076, "LAK": 0.079, "HSE06": 0.077}, "η": {"r²SCAN": 0.17, "LAK": 0.17, "HSE06": 0.17}}, {"nucleus": "¹⁷O of atom 84", "is": "the most changed O within 4 Å", "neighbours_(and_how_many_O_each_metal_has)": "Ga at 1.83 Å (3 O), Ga at 1.85 Å (4 O), Ga at 1.87 Å (5 O)", "from_the_defect_Å": 2.45, "in_the_perfect_film": "Ga at 1.80 Å (4 O), Ga at 1.84 Å (4 O), Ga at 1.95 Å (5 O)", "moved_from_there_Å": 0.25, "in_the_perfect_film_in_r²SCAN": {"C_Q_MHz": 4.97, "η": 0.29}, "C_Q_MHz": {"r²SCAN": 4.57, "LAK": 4.21, "HSE06": 4.81}, "η": {"r²SCAN": 0.52, "LAK": 0.55, "HSE06": 0.51}}, {"nucleus": "⁷¹Ga of atom 57", "is": "the nearest metal to an H on metal", "neighbours": "O at 1.81, 1.83 and 1.88 Å; H at 1.56 Å; nearest metal Ga at 2.78 Å", "from_the_defect_Å": 1.56, "in_the_perfect_film": "O at 1.80, 1.80, 1.83 and 1.94 Å; nearest metal Ga at 2.67 Å", "moved_from_there_Å": 0.76, "in_the_perfect_film_in_r²SCAN": {"C_Q_MHz": 26.1, "η": 0.55}, "C_Q_MHz": {"r²SCAN": -17.8, "LAK": -17.8, "HSE06": -18.3}, "η": {"r²SCAN": 0.57, "LAK": 0.56, "HSE06": 0.55}}], "other_atoms_within_4_Å": {"columns": "the atom (and its neighbours), its distance from the defect in Å, C_Q in MHz in the perfect film in r²SCAN, the same here in r²SCAN, LAK and HSE06, and η here in r²SCAN", "rows": ["O 135 (Ga3) 2.25 4.28 5.45 5.14 5.62 0.53", "Ga 56 (4 O) 2.26 10.8 -10.0 -10.0 -10.3 0.99", "O 122 (InGa2) 2.35 5.82 6.33 6.08 6.51 0.21", "Ga 25 (4 O) 2.50 15.6 19.8 20.0 20.4 0.75", "O 128 (Ga2Zn) 2.60 4.82 4.65 4.34 4.83 0.67", "O 123 (In2GaZn) 2.64 3.51 3.43 3.26 3.53 0.55", "Ga 28 (4 O) 2.73 22.1 20.6 20.8 21.2 0.92", "O 76 (Ga2Zn) 2.74 5.30 4.97 4.76 5.06 0.26", "O 154 (Ga2Zn) 2.95 -3.25 3.28 3.17 3.33 0.47", "Ga 33 (4 O) 3.01 7.4 8.2 8.3 8.5 0.98", "In 4 (6 O) 3.05 225 239 237 252 0.94", "O 88 (InGaZn) 3.49 4.68 4.82 4.50 5.02 0.89", "Zn 61 (5 O) 3.50 -21.5 -24.0 -24.3 -24.8 0.84", "O 114 (InGa2) 3.58 5.63 5.22 4.90 5.43 0.61", "O 156 (Ga2Zn) 3.77 6.07 6.01 5.59 6.21 0.75", "Ga 51 (5 O) 3.90 -13.2 -11.2 -11.3 -11.8 0.70", "O 107 (Ga2Zn) 3.91 5.51 5.60 5.20 5.80 0.77", "O 86 (InGa2) 3.93 4.87 4.80 4.49 5.03 0.75", "Zn 66 (4 O) 4.00 20.3 20.7 21.0 21.1 0.85"]}, "run_times": ["r²SCAN ground state, with core levels and field gradients, in VASP, 2 runs (174 to 175 atoms): 742 to 768 s each on 16 vCPUs (Intel Xeon).", "LAK ground state, with core levels and field gradients, in VASP (175 atoms): 581 s on 16 vCPUs (Intel Xeon).", "HSE06 ground state, with core levels and field gradients, in VASP (175 atoms): 3,681 s on 16 vCPUs (Intel Xeon)."]}